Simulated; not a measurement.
{"title": "On LaCl₃(10-10), one La atom takes 1 HCOO in exchange for the surface's halide", "sort": "ligand exchange", "process": "A model of a step in thermal atomic layer etching. Materials and reagents are varied systematically, so this pair needn't be a known or workable etch.", "surface": "LaCl₃(10-10). The reacting atom is one of the top La atoms, chosen for its low coordination. It starts with 8 Cl as neighbours, of which no Cl is terminal.", "notation": "Each energy is that of its equation's right side less the left, so it's negative where energy is released. What isn't in square brackets is a gas.", "series": [{"series": "On chlorides, heavier halides and chlorinated surfaces, a metal atom takes 1 HCOO in exchange for the surface's halide", "what_changes": "the surface", "here": "LaCl₃(10-10)"}, {"series": "On LaCl₃(10-10), one La atom takes 1 of an anionic ligand in exchange for the surface's halide", "what_changes": "the ligand", "here": "HCOO"}, {"series": "On LaCl₃(10-10), one La atom takes one HCOO after another", "what_changes": "their number", "here": 1}], "method": {"slab": "The slab was cut from the crystal, at r²SCAN+rVV10's lattice, as a stoichiometric and nonpolar one whose ending the learned potential PET-MAD chose. Both its sides were relaxed in r²SCAN+rVV10 before its lowest atoms were held. For this record DFT relaxed all but the 24 held atoms of the slab's 96 (La₂₄Cl₇₂), in a periodic cell of 14.92 by 15.09 Å at 60° (1.96 nm²) that is 32.5 Å high.", "dft": "Plane-wave PAW DFT in our DFT code, with a cutoff of 570 eV (around which the plane waves fade out), the Γ point alone, Gaussian smearing of 0.02 eV and a dipole correction. Each gas is one molecule in a box, at the same cutoff. Structures were converged on r²SCAN+rVV10's own forces, to 0.03 eV/Å unless a doubt says otherwise, by our optimiser, in which a learned potential only chooses the next point. Each energy is then a single point with a search for lower electronic states, magnetic ones included. The values in HSE06-D3(BJ), rev-vdW-DF2, RPBE and ωB97M-V are such single points on r²SCAN+rVV10's structures, and not those methods' own minima or saddles. RPBE has no dispersion term, so can put a state that dispersion binds, as it does a large adsorbed molecule, far too high.", "search": "Each changed surface was searched with the potential PET-MAD-S 1.6, learned from r²SCAN without spin, with D3(BJ) added, in 144 to 480 relaxations from random starts, short hot dynamics, ligands placed anew and hops of anions. Only forms in which every ligand is whole and bonded to the reacting atom, and no other metal atom has moved by over 1.6 Å, were counted. Those counts include a deeper search, from new starts and with more moves of anions, for the surface without its La atom and 3 Cl. The vacancy was also searched without the limit on moves, which gained 0.1 eV at most. Molecules' shapes and spins were searched with the learned potential OrbMol-v2. DFT relaxed the lowest one or few of each, and its own lowest is given. A lower form may exist.", "crystal": "The bulk crystal is LaCl₃ in the space group P6_3/m, relaxed in r²SCAN+rVV10, with a 4×4×5 mesh of k-points."}, "known_errors": ["This sort missed our check against the temperatures at which chlorosilanes and TiCl₄ begin to etch fluoride powders, which tests only an order. Over 17 cases, the energy of an atom's whole removal from one flat face in r²SCAN+rVV10 put 28 of 38 like pairs (74%) in the measured order, where the mark was 75% and chance gives 50%. Those cases rest on seven slabs, and no other ligand or sort of surface was tested.", "A search with twice the effort and another seed led DFT to a form of one of the changed surfaces over 0.1 eV lower in 11 of 46 repeated cases (by up to 1.33 eV). Those repeats were made without any deeper search. On halides, slabs with 1.5 to 2.1 times the atoms changed 12 cases' energies by 0.076 eV on average (2.1% of their mean size), and by at most 0.22. VASP, on the same structures and where it found the same total moments, changed 26 cases' energies by 0.035 eV on average (1.3% of their mean size), and by at most 0.18. A finer k-mesh changed 24 cases' energies by 0.007 eV on average (0.2% of their mean size), and by at most 0.08.", "With two or more ligands on the atom, one search alone can miss a far lower form. ", "Molecules and crystals passed our check of the changes between like cases, against measured or tabulated enthalpies, which include the vibrations that these energies lack. r²SCAN+rVV10's mean errors, with their shares of the enthalpies' mean size, were 0.17 eV (5%) for 19 sublimations of halides, 0.10 eV (9%) for 13 gaseous dimers and adducts, 0.31 eV (33%) for 9 gas reactions that each exchange two to four F for Cl (half of it from InF₃ alone) and 0.33 eV (35%) for 4 reactions that form gaseous acetylacetonates. In the first two groups its values mostly lie above the enthalpies. On r²SCAN+rVV10's structures the four shares were 4, 8, 50 and 52% in HSE06-D3(BJ); 11, 10, 39 and 46% in rev-vdW-DF2; 43, 42, 41 and 53% in RPBE; 4, 5, 35 and 24% in ωB97M-V.", "Energies are electronic ones, extrapolated to no smearing, with no zero-point, thermal or entropy terms and no spin–orbit coupling. They hold for this slab and coverage, and the slab's size wasn't varied for this case.", "These are differences between minima. No barrier was calculated, nor any decomposition of the ligands, and each gas is the one written molecule, though some would condense or form larger ones."], "values": [{"quantity": "energy to take up the last ligand from its acid", "definition": "[the starting surface] + HCOOH → [the surface with 1 HCOO on its La atom and 1 Cl fewer] + HCl", "eV": {"r²SCAN+rVV10": -0.33, "HSE06-D3(BJ)": -0.28, "rev-vdW-DF2": -0.31, "RPBE": -0.16, "ωB97M-V": -0.33}, "agreement": "The 4 methods with dispersion agree on the sign, and span 0.05 eV, or 15% of r²SCAN+rVV10's value. RPBE, without dispersion, has the same sign as r²SCAN+rVV10."}, {"quantity": "energy for the atom to leave with its ligands", "definition": "[the surface with 1 HCOO on its La atom and 1 Cl fewer] → [the surface without its La atom and 3 Cl] + LaCl₂(HCOO)", "eV": {"r²SCAN+rVV10": 5.03, "HSE06-D3(BJ)": 5.18, "rev-vdW-DF2": 4.58, "RPBE": 2.25, "ωB97M-V": 5.49}, "agreement": "The 4 methods with dispersion agree on the sign, and span 0.91 eV, or 18% of r²SCAN+rVV10's value. RPBE, without dispersion, has the same sign as r²SCAN+rVV10."}, {"quantity": "energy for the atom to leave as its plain halide", "definition": "[the starting surface] → [the surface without its La atom and 3 Cl] + LaCl₃", "eV": {"r²SCAN+rVV10": 4.93, "HSE06-D3(BJ)": 5.1, "rev-vdW-DF2": 4.51, "RPBE": 2.21, "ωB97M-V": 5.44}, "agreement": "The 4 methods with dispersion agree on the sign, and span 0.93 eV, or 19% of r²SCAN+rVV10's value. RPBE, without dispersion, has the same sign as r²SCAN+rVV10."}, {"quantity": "energy of the whole removal from this site", "definition": "[the starting surface] + HCOOH → [the surface without its La atom and 3 Cl] + LaCl₂(HCOO) + HCl", "eV": {"r²SCAN+rVV10": 4.7, "HSE06-D3(BJ)": 4.91, "rev-vdW-DF2": 4.27, "RPBE": 2.09, "ωB97M-V": 5.16}, "agreement": "The 4 methods with dispersion agree on the sign, and span 0.89 eV, or 19% of r²SCAN+rVV10's value. RPBE, without dispersion, has the same sign as r²SCAN+rVV10."}, {"quantity": "energy of the whole removal from the bulk crystal", "definition": "[one La atom's share of the bulk crystal] + HCOOH → LaCl₂(HCOO) + HCl", "eV": {"r²SCAN+rVV10": 3.26, "HSE06-D3(BJ)": 3.46, "rev-vdW-DF2": 2.95, "RPBE": 1.37, "ωB97M-V": 3.52}, "agreement": "The 4 methods with dispersion agree on the sign, and span 0.57 eV, or 17% of r²SCAN+rVV10's value. RPBE, without dispersion, has the same sign as r²SCAN+rVV10."}], "states": {"about": "All of these are r²SCAN+rVV10's, unless a key names another method. An atom's number is its place in the cell, and a bonded neighbour is any atom within about 1.3 times the sum of the covalent radii. A slab's gap and edges are those of the whole thin slab at its k-points, surface states and underside included, so they aren't the material's own. Where a molecule has no bound empty level, its LUMO is a state of its box. The dipole is the whole cell's, and is positive where its positive end is on top. Numbers differ from state to state. Positions are those of the reacting atom, its ligands and their bonded neighbours, or of the atoms around a vacancy, with the vacuum along +z.", "each": [{"state": "the starting surface", "formula": "La₂₄Cl₇₂", "bonded_neighbours_Å": {"La22": "8 Cl at 2.87 to 3.00"}, "bonds_that_tie_it_to_the_surface_Å": {"La22": [2.87, 2.87, 2.89, 2.93, 2.95, 2.95, 3.0, 3.0]}, "bader_charges_e": {"La22": 2.14}, "gap_eV": {"r²SCAN+rVV10": 4.34, "HSE06-D3(BJ)": 5.71}, "band_edges_from_the_vacuum_eV": {"r²SCAN+rVV10": {"highest_filled": -8.01, "lowest_empty": -3.68}, "HSE06-D3(BJ)": {"highest_filled": -8.57, "lowest_empty": -2.87}}, "dipole_e_Å": -0.01, "positions_Å": "La22 11.19 1.09 16.20; Cl56 10.42 -1.09 14.37; Cl57 13.23 -1.09 16.48; Cl65 12.98 1.09 13.88; Cl75 10.42 3.28 14.37; Cl76 13.23 3.28 16.48; Cl77 8.31 1.09 15.90; Cl85 10.32 -1.09 17.85; Cl89 10.31 3.28 17.85"}, {"state": "the surface with 1 HCOO on its La atom and 1 Cl fewer", "formula": "La₂₄CHO₂Cl₇₁", "other_starts_relaxed_by_dft_lie_higher_by_eV": [0.33, 0.33, 0.33], "bonded_neighbours_Å": {"La22": "O96 2.34, Cl88 2.90, Cl77 2.91, Cl75 2.93, Cl76 2.94, Cl65 2.94, Cl56 2.97, Cl57 3.03"}, "bonds_that_tie_it_to_the_surface_Å": {"La22": [2.9, 2.91, 2.93, 2.94, 2.94, 2.97, 3.03]}, "ligands'_bonds_to_metal_atoms_Å": ["HCOO: O96–La22 2.34, O98–La14 2.34"], "rise_from_its_starting_place_Å": 0.03, "bader_charges_e": {"La22": 2.18, "O96": -1.28, "O98": -1.28, "sum over the ligands": -0.72}, "gap_eV": {"r²SCAN+rVV10": 4.35, "HSE06-D3(BJ)": 5.71}, "band_edges_from_the_vacuum_eV": {"r²SCAN+rVV10": {"highest_filled": -7.79, "lowest_empty": -3.44}, "HSE06-D3(BJ)": {"highest_filled": -8.35, "lowest_empty": -2.64}}, "dipole_e_Å": 0.24, "positions_Å": "La14 11.20 -3.43 16.23; La22 11.20 1.24 16.23; Cl56 10.38 -1.09 14.59; Cl57 13.11 -1.09 16.53; Cl65 12.96 1.10 13.88; Cl75 10.41 3.34 14.34; Cl76 13.23 3.35 16.47; Cl77 8.30 1.13 15.94; Cl88 10.30 3.47 17.86; O96 10.58 0.02 18.13; C97 10.49 -1.09 18.70; O98 10.58 -2.21 18.13; H99 10.32 -1.09 19.79"}, {"state": "HCOOH", "formula": "CH₂O₂", "bonded_neighbours_Å": {"H1": "O2 0.97"}, "bader_charges_e": {"H1": 0.59, "O4": -1.21}}, {"state": "HCl", "formula": "HCl", "bonded_neighbours_Å": {"H1": "Cl2 1.28"}, "bader_charges_e": {"H1": 0.29, "Cl2": -0.29}}, {"state": "the surface without its La atom and 3 Cl", "formula": "La₂₃Cl₆₉", "other_starts_relaxed_by_dft_lie_higher_by_eV": [0.01, 0.19, 0.56], "bonded_neighbours_Å": {"Cl55": "La13 2.77, La14 2.88", "Cl73": "La21 2.77, La20 2.88", "Cl63": "La17 2.80, La16 2.80", "Cl85": "La20 2.76, La16 2.98", "Cl81": "La14 2.76, La17 2.98", "La14": "Cl81 2.76, Cl54 2.85, Cl55 2.88, Cl59 2.89, Cl82 2.90, Cl56 2.90, Cl76 2.94", "La20": "Cl85 2.76, Cl61 2.85, Cl73 2.88, Cl84 2.89, Cl68 2.89, Cl70 2.90, Cl69 2.93", "La16": "9 Cl at 2.80 to 3.09"}, "gap_eV": {"r²SCAN+rVV10": 4.16, "HSE06-D3(BJ)": 5.48}, "dipole_e_Å": 0.16, "positions_Å": "La14 18.58 9.74 15.98; La16 22.20 16.32 14.21; La20 18.58 18.67 15.98; Cl55 17.50 12.23 15.02; Cl63 20.38 14.20 14.05; Cl73 17.50 16.18 15.02; Cl81 20.50 11.62 16.61; Cl85 20.50 16.79 16.61"}, {"state": "LaCl₂(HCOO)", "formula": "LaCHO₂Cl₂", "bonded_neighbours_Å": {"La1": "O4 2.41, O6 2.41, Cl3 2.59, Cl2 2.59, C5 2.76"}, "bader_charges_e": {"La1": 2.14, "Cl2": -0.71, "Cl3": -0.71, "O4": -1.25, "O6": -1.25}, "homo_lumo_gap_eV": {"r²SCAN+rVV10": 5.02, "HSE06-D3(BJ)": 6.0}, "positions_Å": "La1 8.45 8.39 7.94; Cl2 6.36 8.16 6.42; Cl3 9.06 6.48 9.59; O4 10.29 9.67 7.05; C5 10.02 10.65 7.80; O6 9.05 10.62 8.61; H7 10.65 11.55 7.75"}, {"state": "LaCl₃", "formula": "LaCl₃", "bonded_neighbours_Å": {"La1": "Cl3 2.58, Cl4 2.58, Cl2 2.58"}, "bader_charges_e": {"La1": 2.07, "Cl4": -0.69}}]}, "run_times": ["r²SCAN+rVV10 relaxation in our DFT code, with the learned potential PET-MAD choosing the steps, 13 runs (92 to 99 atoms): 38 to 164 s each on 16 vCPUs (AMD EPYC).", "r²SCAN+rVV10 single point in our DFT code, with a search for lower electronic states, 13 runs (92 to 99 atoms): 76 to 479 s each on 16 vCPUs (AMD EPYC, AMD EPYC 9755, Intel Xeon).", "search for low forms with the learned potential PET-MAD and D3(BJ), 5 runs (92 to 99 atoms): 737 to 2,035 s each on 16 vCPUs (AMD EPYC, Intel Xeon).", "search for low forms with the learned potential PET-MAD and D3(BJ) (96 atoms): 1,406 s on 32 vCPUs (AMD EPYC).", "rev-vdW-DF2 single point in our DFT code, with a search for lower electronic states, 4 runs (92 to 99 atoms): 58 to 189 s each on 16 vCPUs (AMD EPYC, Intel Xeon).", "RPBE single point in our DFT code, with a search for lower electronic states, 4 runs (92 to 99 atoms): 40 to 89 s each on 16 vCPUs (AMD EPYC, Intel Xeon).", "HSE06-D3(BJ) single point in our DFT code, with a search for lower electronic states, 3 runs (92 to 96 atoms): 18 to 22 s each on one H200.", "ωB97M-V single point in our DFT code, with a search for lower electronic states, 2 runs (96 to 99 atoms): 46 to 64 s each on one H100.", "HSE06-D3(BJ) single point in our DFT code, with a search for lower electronic states (99 atoms): 22 s on one H100.", "search for a molecule's low forms with the learned potential OrbMol-v2, 4 runs (2 to 7 atoms): 9 to 19 s each on 8 vCPUs (AMD EPYC).", "r²SCAN+rVV10 relaxation of a molecule in our DFT code, with the learned potential OrbMol-v2 choosing the steps, 4 runs (2 to 7 atoms): 13 to 39 s each on 16 vCPUs (AMD EPYC).", "r²SCAN+rVV10 single point of a molecule in our DFT code, with a search for lower electronic states, 4 runs (2 to 7 atoms): 37 to 85 s each on 8 vCPUs (AMD EPYC, Intel Xeon).", "rev-vdW-DF2 single point of a molecule in our DFT code, with a search for lower electronic states, 4 runs (2 to 7 atoms): 21 to 67 s each on 8 vCPUs (AMD EPYC, Intel Xeon).", "RPBE single point of a molecule in our DFT code, with a search for lower electronic states, 4 runs (2 to 7 atoms): 9 to 33 s each on 8 vCPUs (AMD EPYC, Intel Xeon).", "HSE06-D3(BJ) single point of a molecule in our DFT code, with a search for lower electronic states, 3 runs (2 to 5 atoms): 17 to 31 s each on 8 vCPUs (AMD EPYC).", "ωB97M-V single point of a molecule in our DFT code, with a search for lower electronic states, 3 runs (2 to 5 atoms): 60 to 78 s each on 8 vCPUs (AMD EPYC).", "ωB97M-V single point in our DFT code, with a search for lower electronic states, 2 runs (92 atoms): 45 to 48 s each on one H200.", "HSE06-D3(BJ) single point of a molecule in our DFT code, with a search for lower electronic states (7 atoms): 65 s on 16 vCPUs (AMD EPYC 9755).", "ωB97M-V single point of a molecule in our DFT code, with a search for lower electronic states (7 atoms): 264 s on 16 vCPUs (AMD EPYC 9755).", "r²SCAN+rVV10 single point of the bulk crystal in our DFT code, with a search for lower electronic states (8 atoms): 7 s on 16 vCPUs (AMD EPYC).", "rev-vdW-DF2 single point of the bulk crystal in our DFT code, with a search for lower electronic states (8 atoms): 5 s on 16 vCPUs (AMD EPYC).", "RPBE single point of the bulk crystal in our DFT code, with a search for lower electronic states (8 atoms): 5 s on 16 vCPUs (AMD EPYC).", "HSE06-D3(BJ) single point of the bulk crystal in our DFT code, with a search for lower electronic states (8 atoms): 97 s on 16 vCPUs (AMD EPYC).", "ωB97M-V single point of the bulk crystal in our DFT code, with a search for lower electronic states (8 atoms): 18 s on one H200."]}